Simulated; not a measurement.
{"film": "amorphous In–Ga–Zn oxide (In:Ga:Zn = 1:3:6)", "defect": "two H in an oxygen vacancy", "method": "Plane-wave PAW DFT in VASP 6.6.1, with the potentials In_d, Ga_d_GW, Zn, O and H, at 450 eV, in a periodic amorphous cell of about 72 metal atoms, made self-consistent at the one k-point (¼, ¼, ¼). Each run begins with a rough one in PBEsol, which in a charged cell gives a BRMIX warning, as it starts from neutral atoms. Every run is a single point at a structure that r²SCAN relaxed in our DFT code, in a cell that a learned potential had quenched. A defect's structure is a minimum from a search about one site. It needn't be the lowest there, nor its charge the stable one. The cell has one defect for about 100 O, and a uniform background cancels any charge. Its O are matched to the perfect film's by the least movement, which also names any vacant site, and a distance from the defect is from the nearest of that site and its H. r²SCAN and LAK are meta-GGAs, and HSE06 is a screened hybrid. A shift is a core electron's binding energy, as XPS sees it, less its element's mean in the perfect cell. An initial-state shift has no hole, and is that of the depth of r²SCAN's 1s level, for the metals too. A shift with the hole comes from the cost in total energy of taking an electron from one atom's O 1s, In 3d, Ga 2p or Zn 2p shell and out of the cell, while the valence electrons relax, without spin, and the atoms and the other core electrons are held. That cost less the 1s level's depth is set against its mean over eight O, or two atoms of that metal, drawn at random from the perfect cell, and the difference is added to the initial-state shift. A defect's cell is aligned with the perfect one on the levels of the half of the atoms that lie furthest from the defect. The atoms described are any hydroxyl's O, the nearest metal to any H on metal and, where electrons are trapped, the nearby metal or pair of metals whose spheres gain most s electrons in r²SCAN. Beside an H, those must also match the metals that hold the electrons in our DFT code. If that leaves no O or no metal, the most changed one is added, which is that within 4 Å whose 1s level the defect moves most, up or down. In, Ga and Zn count as bonded to O within 2.65, 2.35 and 2.5 Å, and to H within 2.45, 2.2 and 2.25, and H to O within 1.3.", "film's_making": "The film is modelled by 8 cubic, periodic and stoichiometric cells of 154 atoms, with no surface and no hydrogen of their own. A learned potential cooled each from a melt, at 10 K/ps from 1,900 to 700 K, at no pressure. r²SCAN relaxed the cells to zero pressure, though a cube keeps a shear stress of about 1 GPa, and aged them: it put a vacancy (neutral, and +2) or a proton at each O, or a hydride beside each metal atom, relaxed, undid that and relaxed again, and kept any form that was over 0.04 eV lower with no O–O or metal–metal bond. A wider search can still find lower ones. A sputtered or ALD film isn't made so, and its structure may differ.", "known_errors": "An initial-state shift can have the wrong sign beside a defect: in our first 450 or so defects, r²SCAN's hole added 0.4 to 1.0 eV at a hydroxyl, and took 0.3 to 1.0 eV from a metal with trapped electrons, 0.2 ± 0.1 from a hydride's metal and 0.1 ± 0.2 from an O beside a vacancy. Beside a charged defect that was alone, with no free carriers, the shifts would be roughly 0.2 eV higher for each positive charge and lower for each negative one, which can be 100% of them, and that isn't added. The few drawn atoms leave the zero of the shifts with a hole unsure by about 0.04 eV, or 8% of a shift of 0.5 eV. In five defects' cells, a cutoff of 600 eV or four k-points moved r²SCAN's shifts by at most 0.01 eV, or 2% of their mean size. Between gases, such shifts were within about 5% of those of PySCF with all electrons, though each metal had only two or three gases. No larger cell was tried, and no second code has repeated a film.", "lab_check": "Against hydroxyls' measured O 1s shifts in eight crystalline hydroxides and oxyhydroxides, r²SCAN's were 14% (0.16 eV) off on average, mostly too small, which passes our bar of 25%. LAK's and HSE06's were 12% off. In amorphous InGaZnO₄, ZnGa₂O₄ and ZnAl₂O₄, seven separations of O 1s from a metal's line, less the same in that metal's own oxide, were 92% (0.23 eV) off in r²SCAN, which misses that bar, though the sources themselves scatter by 0.1 to 0.3 eV. The shifts of metal–metal bonds in GaSe and InSe had the right sign and were 33% too small, but are too few for a test. No shift at a vacancy or a hydride was checked.", "series": "XPS shifts: pairs of H in oxygen vacancies in amorphous In–Ga–Zn oxide (In:Ga:Zn = 1:3:6)", "cell": {"name": "cell 2, site 80", "atoms_with_no_defect": "In7 Ga21 Zn42 O84", "side_Å": 12.38, "film's_density_g/cm³": 5.44}, "charge": "0", "hydrogen_is": "two H on metals", "metals_about_the_vacant_site_in_the_perfect_film": "InGaZn2", "atoms_within_4_Å_of_the_defect_or_described_below,_by_their_numbers_in_this_cell,_xyz_in_Å": "the vacant site: -0.38 -0.18 0.35; H 153: 0.00 0.00 0.00; H 154: -1.65 -0.53 1.56; Ga 7: 1.21 -0.25 1.11; In 2: -3.17 -0.61 0.75; Zn 37: -0.78 -1.02 -1.24; Zn 56: -0.39 1.66 -1.40; O 149: -2.22 -0.61 3.96; Ga 25: -0.60 -1.40 3.63; Zn 45: -2.56 1.10 3.20; O 113: 0.61 -1.51 2.25; O 70: -3.28 1.59 1.44; O 134: 2.62 -0.64 -0.03; O 77: -1.84 0.54 -1.93; O 136: -2.29 -2.02 -0.76; O 86: 1.32 1.14 -2.22; O 88: -0.12 2.88 0.04; O 119: 1.82 1.22 2.01; O 101: 0.61 -1.95 -2.19; O 90: -4.02 -2.61 1.17; Zn 29: 2.94 1.07 -1.08; O 111: -0.87 -3.22 3.45; Zn 66: 1.72 2.87 0.96; Zn 62: -1.59 2.96 1.32; O 148: -1.16 2.58 3.26; Zn 40: 0.33 -3.53 1.80; Ga 12: -2.81 -3.72 0.14; In 3: 2.49 -2.41 -1.22; Zn 35: 1.34 -0.37 -3.46; O 94: -4.84 -0.48 -0.43; O 104: -1.06 -4.15 0.51; Zn 52: -3.47 -1.80 4.84", "about_this_form": ["The film doesn't go back once this defect is undone, so its changes include a lasting rearrangement."], "atoms": [{"line": "O 1s of atom 77", "is": "the most changed O within 4 Å", "neighbours_(and_how_many_O_each_metal_has)": "Zn at 1.91 Å (3 O), Zn at 2.00 Å (5 O), Zn at 2.01 Å (3 O), Zn at 2.14 Å (4 O)", "from_the_defect_Å": 2.72, "in_the_perfect_film": "Zn at 1.92 Å (4 O), Zn at 1.94 Å (5 O), In at 2.08 Å (5 O)", "moved_from_there_Å": 0.41, "initial-state_shift_in_r²SCAN_eV": 0.23, "of_which_the_change_from_the_perfect_film_eV": 0.91, "shift_with_the_hole_eV": {"r²SCAN": -0.05, "LAK": -0.05, "HSE06": -0.07}}, {"line": "Ga 2p of atom 7", "is": "the nearest metal to an H on metal", "neighbours": "O at 1.80, 1.83 and 1.85 Å; H at 1.66 Å; nearest metal Zn at 3.09 Å", "from_the_defect_Å": 1.66, "in_the_perfect_film": "O at 1.83, 1.85, 1.87 and 1.87 Å; nearest metal Zn at 2.97 Å", "moved_from_there_Å": 0.17, "initial-state_shift_in_r²SCAN_eV": 0.28, "of_which_the_change_from_the_perfect_film_eV": 0.29, "shift_with_the_hole_eV": {"r²SCAN": 0.02, "LAK": 0.01, "HSE06": 0.03}}, {"line": "In 3d of atom 2", "is": "the nearest metal to an H on metal", "neighbours": "O at 2.05, 2.21, 2.24 and 2.30 Å; H at 1.72 Å; nearest metal Zn at 3.02 Å", "from_the_defect_Å": 1.72, "in_the_perfect_film": "O at 2.08, 2.10, 2.11, 2.14 and 2.63 Å; nearest metal Zn at 3.01 Å", "moved_from_there_Å": 1.1, "initial-state_shift_in_r²SCAN_eV": 0.36, "of_which_the_change_from_the_perfect_film_eV": 0.08, "shift_with_the_hole_eV": {"r²SCAN": 0.13, "LAK": 0.13, "HSE06": 0.13}}], "other_atoms_within_4_Å": {"columns": "the atom (and its neighbours), its distance from the defect in Å, its initial-state shift in r²SCAN, and the change in that from the perfect film, in eV", "rows": ["Zn 37 (3 O and 1 H, was 4 O) 1.78 0.85 0.62", "Zn 56 (3 O and 1 H, was 4 O) 2.20 0.74 1.11", "O 149 (GaZn2) 2.47 0.03 -0.31", "Ga 25 (4 O) 2.48 -0.03 -0.30", "Zn 45 (4 O) 2.49 -0.02 -0.16", "O 113 (Ga2Zn, was Ga2Zn2) 2.53 0.03 -0.50", "O 70 (InZn3) 2.68 -0.12 -0.59", "O 134 (InGaZn2, was InGaZn) 2.70 0.12 0.13", "O 136 (InGaZn2) 2.82 -0.20 -0.20", "O 86 (Zn4) 2.83 0.09 0.12", "O 88 (Zn4) 2.88 0.48 0.31", "O 119 (InGaZn) 2.97 0.05 0.07", "O 101 (InGaZn2) 3.00 0.84 0.32", "O 90 (In3Ga, was In2Ga) 3.18 0.19 0.44", "Zn 29 (4 O) 3.31 0.20 0.10", "O 111 (Ga2Zn) 3.38 -0.30 -0.22", "Zn 66 (4 O) 3.49 0.01 0.09", "Zn 62 (5 O) 3.50 0.03 -0.07", "O 148 (InGaZn2) 3.59 0.09 -0.13", "Zn 40 (5 O) 3.60 -0.68 -0.60", "Ga 12 (5 O) 3.67 0.20 -0.31", "In 3 (5 O, was 6 O) 3.67 0.27 0.28", "Zn 35 (5 O) 3.73 0.05 0.14", "O 94 (In2Zn2) 3.76 0.01 0.07", "O 104 (GaZn2, was GaZn3) 3.81 -0.32 -0.87", "Zn 52 (4 O, was 5 O) 3.96 0.20 -0.09"]}, "initial-state_shifts_in_r²SCAN_of_the_cell's_83_O": {"mean_change_from_the_perfect_film_of_the_15_within_4_Å_eV": -0.03, "greatest_eV": {"here": 0.84, "at_the_same_sites_in_the_perfect_film": 0.78}, "number_over_+0.8_eV": {"here": 1, "at_the_same_sites_in_the_perfect_film": 0}}, "mean_seconds_for_one_hole_on_16_vCPUs,_with_the_last_two_starting_from_r²SCAN's_orbitals": {"the start in PBEsol": 253, "r²SCAN": 304, "LAK": 381, "HSE06": 2532}, "run_times": ["r²SCAN ground state, with core levels and field gradients, in VASP, 2 runs (154 to 155 atoms): 357 to 471 s each on 16 vCPUs (AMD EPYC, Intel Xeon).", "single points with a core hole in r²SCAN, then LAK, then HSE06, in VASP, 3 runs (155 atoms): 3,351 to 3,673 s each on 16 vCPUs (AMD EPYC).", "LAK ground state, with core levels and field gradients, in VASP (155 atoms): 591 s on 16 vCPUs (AMD EPYC).", "HSE06 ground state, with core levels and field gradients, in VASP (155 atoms): 2,790 s on 16 vCPUs (AMD EPYC)."]}